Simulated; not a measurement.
{"formula": "MgRh4ZnAl2", "space_group": "P4/mmm", "property": "electric field gradients and quadrupole couplings", "method": {"name": "r²SCAN", "program": "dft", "known_error": "In our tests on 74 crystals, 83 quadrupole couplings of various elements lay typically 10% from the measured ones, and within 25% four times in five, though small ones can be far off."}, "notes": ["The gradients are for atoms at rest. Vzz is the tensor's principal value of largest size. A coupling is the size of eQVzz/h, for the isotope's tabulated quadrupole moment Q (Stone, IAEA, INDC(NDS)-0833, 2021). A site's number counts its element's sites in the structure's order."], "caution": "Some of these results are doubtful; see the notes after them.", "values": {"sites": {"Mg": {"Vzz_1e21_V_per_m2": -0.06, "asymmetry": 0.0, "isotope": "25Mg", "quadrupole_coupling_size_MHz": 0.286, "highest_NQR_line_MHz": 0.086}, "Rh": {"Vzz_1e21_V_per_m2": -0.68, "asymmetry": 0.53}, "Zn": {"Vzz_1e21_V_per_m2": 0.22, "asymmetry": 0.0, "isotope": "67Zn", "quadrupole_coupling_size_MHz": 0.639, "highest_NQR_line_MHz": 0.192}, "Al1": {"Vzz_1e21_V_per_m2": -0.47, "asymmetry": 0.0, "Vzz_axis": "along c", "isotope": "27Al", "quadrupole_coupling_size_MHz": 1.66, "highest_NQR_line_MHz": 0.497}, "Al2": {"Vzz_1e21_V_per_m2": 0.49, "asymmetry": 0.0, "Vzz_axis": "along c", "isotope": "27Al", "quadrupole_coupling_size_MHz": 1.74, "highest_NQR_line_MHz": 0.521}}}, "structure": {"cell": {"a": 4.239, "c": 6.003}, "sites": [["Mg", "1a", 0, 0, 0], ["Rh", "4i", 0, 0.5, 0.2546], ["Zn", "1d", 0.5, 0.5, 0.5], ["Al", "1b", 0, 0, 0.5], ["Al", "1c", 0.5, 0.5, 0]], "relaxed_in": "r²SCAN", "starting_structure": "a calculated one from the Open Quantum Materials Database"}, "ground_state": {"method": "r²SCAN", "program": "dft", "energy_above_hull_meV_per_atom": 0, "magnetic_order": "none"}, "notes_on_the_results": {"notes": ["By Löwdin's projections, Al1's p orbital along the axis of Vzz holds 0.82 electrons, and the two across it 0.80 each on average; Al2's p orbital along the axis of Vzz holds 0.81 electrons, and the two across it 0.83 each on average. These counts move charge from anions to cations, so they compare only between sites with like neighbours, and to about 0.03 electron. In our tests an imbalance of under 0.2 electron followed the gradient poorly.", "At Mg, Rh and Zn, a coarser mesh of k-points may change the gradient by up to a quarter, or by 0.04 × 10²¹ V/m² where it is small."]}, "run_times": {"this_property": ["r²SCAN single point with electric field gradients (8 atoms, 3,528 k-points): 11 s on 16 vCPUs (AMD EPYC).", "r²SCAN single point with electric field gradients (8 atoms, 1,694 k-points): 22 s on 4 vCPUs (AMD EPYC).", "r²SCAN single point (8 atoms, 810 k-points): 20 s on 4 vCPUs (AMD EPYC).", "Together these used 5.7 vCPU-minutes."]}}